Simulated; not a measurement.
{"material": "amorphous SiO₂/largely crystalline HfO₂ with an oxide layer of 75% Sm and 25% Rb", "family": "dipole layers between amorphous silica and largely crystalline hafnia", "design": {"dopant": "Rb", "codopant": "Sm", "share": 75}, "added_cations_1e14_per_cm2": {"Rb": 1.81, "Sm": 5.44}, "method": "Learned potentials made this structure. NEP89 quenched the two films, and PET-MAD relaxed them, and then, with every mass set to 25 u, melted the middle of the stack at 5000 K, held it at 3200 K for 4.5 ps, cooled it to 1400 K in 9 ps and then to 100 K, and relaxed it. r²SCAN in our DFT code at 500 eV (PAW, Γ point, dipole correction) then relaxed it for up to 12 steps, towards 0.12 eV/Å. Atoms tagged 0 stayed where the potentials put them, and those tagged 2 moved as one body. The undoped stacks' and crystalline oxides' values were calculated beforehand in our DFT code, with the same PAW files. A threshold shift is the vacuum step of a blank, which is the same stack with a layer of HfO₂, less this stack's. The learned potential is poor for open 4f shells, so it melted Y in place of Sm, and only the DFT relaxation tells the two apart. There Sm is trivalent, with its 4f electrons held in the core, so their levels are left out of the gap.", "check_against_measurements": "This method missed its check: for six elements, differences between mean shifts were 0.32 V off, where 0.25 was allowed and predicting no change gives 0.44. That supports a large change's direction, and not its size. The other quantities are unchecked. No measured shift was compared for Rb. No measured shift was compared for Sm.", "limits": "There is no silicon channel, gate metal or fixed charge, and the layer was put at the interface by hand. The potentials have no explicit long-range electrostatics. PET-MAD's energies favour large dipoles more than r²SCAN's do, so it probably exaggerates differences between layers. The slab's free faces can set its gap. The melt's height is fixed by an assumed volume for each oxide, which the added thickness mostly repeats.", "note": "This is one small glass. Its step scatters from glass to glass by 0.6 to 1.2 V, depending on the layer, so only the mean of many is a prediction. A state's shares are as our DFT code divides it among the atoms, and another division would give other shares.", "caution": "Some of these results are doubtful; see the notes after them.", "zero_of_the_shifts": "The blank only adds HfO₂ to HfO₂, which should shift nothing, yet its vacuum step lies 0.26 ± 0.05 V from that of the stack with no layer, for an unknown cause. So the zero of these shifts is unsure by about that much, and those from the blank were mostly more negative than the measured ones.", "threshold_shift_of_all_cells_V": {"mean": -0.799, "standard_error": 0.088, "cells": 126, "mean_from_the_stack_with_no_layer": -0.53}, "r2SCAN": {"vacuum_step_hafnia_less_silica_eV": -0.752, "slab_gap_eV": 4.16, "highest_filled_state_shares": {"Si": 0.01, "O": 0.95, "Hf": 0.03, "Sm": 0.01, "Rb": 0.0}, "lowest_empty_state_shares": {"Si": 0.06, "O": 0.54, "Hf": 0.15, "Sm": 0.16, "Rb": 0.07}, "threshold_shift_V": -1.031, "largest_force_left_eV_per_angstrom": 1.159, "dopants": {"Rb": {"effective_coordination_number": 5.3, "oxygen_bond_angstrom": 2.885, "share_of_its_oxygens_on_Si": 0.73, "share_of_its_oxygens_on_Hf": 0.36}, "Sm": {"effective_coordination_number": 5.24, "oxygen_bond_angstrom": 2.314, "share_of_its_oxygens_on_Si": 0.45, "share_of_its_oxygens_on_Hf": 0.69}}, "Si_O_Si_bridges": 41, "oxygens_on_one_Si": 14, "O_O_bonds": 0}, "structure_from_the_learned_potentials": {"cell_angstrom": [10.5, 10.5, 30.0], "elements": "Si Si Si O O Si O Si O O O O O Si O Si O Si O O O Si O O Si O O O O O Si Si Si O Si Si O Si O O O O Si O Si O O O O O Si Si O O O Si Si O O O Si O O Si O O O O O O O O O O Hf O Hf Hf Hf O O Hf O O O O O O Hf Hf O Hf Hf O O Hf Hf O O Hf Hf Hf O O O Hf O Hf O Hf Hf O O O O O Hf O O Hf O O O O O O O O O O Hf O O O O O Hf O O Hf O O O Hf O O O O O O Sm Sm Sm O O Sm O Rb Sm Sm Rb O", "tags": "011111111000010101011101111100100011001111100111110000000001000010010111211122221121122112212122121221212111221211121122111121211211222121222221111111111111111111", "positions_angstrom": [[6.223, 4.49, 6.865], [5.964, 4.319, 9.971], [8.446, 2.669, 10.882], [2.517, 2.146, 11.246], [9.583, 7.26, 14.814], [1.758, 6.001, 10.563], [0.98, 5.1, 9.47], [1.935, 8.205, 16.955], [0.824, 6.99, 17.058], [4.187, 0.811, 6.214], [7.568, 8.087, 6.316], [6.368, 3.982, 8.393], [7.666, 4.291, 6.117], [5.531, 10.038, 11.641], [9.73, 7.758, 7.797], [3.288, 3.568, 14.792], [4.166, 2.169, 8.409], [9.63, 1.101, 13.256], [9.373, 4.705, 8.052], [7.051, 10.32, 11.124], [2.844, 2.171, 15.56], [2.019, 0.763, 12.02], [4.89, 8.663, 6.67], [2.935, 8.226, 15.737], [6.077, 10.286, 14.793], [5.758, 5.894, 10.252], [7.584, 7.433, 11.326], [0.513, 1.201, 12.436], [3.679, 10.112, 8.508], [10.27, 10.38, 7.525], [7.493, 0.155, 9.599], [9.988, 9.17, 8.539], [6.169, 7.696, 7.125], [6.127, 0.39, 8.69], [6.307, 7.439, 10.355], [3.341, 3.504, 11.646], [9.416, 6.224, 5.768], [9.2, 7.764, 6.263], [9.78, 3.466, 10.466], [2.493, 4.908, 11.519], [2.85, 0.416, 13.316], [0.815, 7.227, 11.273], [1.698, 8.434, 10.456], [8.571, 9.499, 9.216], [10.389, 3.931, 9.064], [5.243, 8.503, 11.133], [8.276, 1.567, 9.715], [7.183, 3.694, 10.886], [2.746, 7.22, 9.976], [4.802, 0.014, 15.833], [9.216, 4.729, 6.421], [3.746, 9.859, 6.888], [6.428, 7.874, 8.749], [5.076, 3.48, 6.26], [2.205, 9.547, 6.348], [0.645, 10.102, 6.192], [0.906, 2.618, 6.522], [0.977, 9.071, 9.159], [0.717, 1.18, 5.72], [4.642, 3.629, 10.654], [3.995, 2.358, 6.788], [5.842, 6.102, 6.827], [2.51, 2.918, 6.396], [4.596, 0.791, 9.171], [4.597, 0.598, 10.787], [0.59, 2.769, 8.142], [10.373, 3.712, 5.846], [2.04, 9.798, 11.248], [10.183, 8.895, 5.497], [9.154, 10.092, 13.257], [5.544, 10.439, 13.208], [3.811, 3.366, 13.208], [9.732, 4.649, 22.681], [7.916, 6.084, 20.858], [9.683, 7.164, 20.369], [9.702, 5.448, 19.13], [0.983, 0.514, 22.974], [6.232, 8.422, 24.071], [2.728, 3.176, 24.073], [6.232, 9.896, 22.682], [7.009, 1.083, 15.255], [7.895, 9.907, 19.067], [6.232, 1.924, 22.488], [6.096, 0.799, 18.694], [4.368, 8.508, 20.549], [4.48, 1.879, 24.446], [0.982, 1.884, 24.446], [7.863, 3.399, 20.028], [6.26, 2.172, 20.275], [9.732, 3.178, 24.074], [2.733, 9.899, 22.688], [9.283, 8.009, 16.683], [6.229, 3.174, 24.073], [3.028, 0.774, 18.601], [0.982, 7.132, 24.447], [9.735, 8.427, 24.075], [4.517, 9.926, 19.178], [2.732, 1.926, 22.488], [6.182, 8.747, 18.762], [4.482, 0.512, 22.973], [4.48, 5.76, 22.967], [8.619, 1.378, 16.444], [6.235, 7.172, 22.484], [4.511, 3.265, 20.723], [7.978, 1.879, 24.445], [4.497, 4.731, 19.324], [4.509, 6.03, 20.891], [2.636, 7.363, 20.387], [7.983, 7.129, 24.44], [0.981, 5.765, 22.971], [6.286, 7.339, 20.38], [0.978, 4.326, 24.5], [9.47, 0.917, 18.498], [4.486, 0.703, 20.777], [1.091, 3.303, 20.17], [4.48, 4.32, 24.494], [1.171, 4.78, 18.848], [0.96, 8.463, 20.461], [9.738, 1.928, 22.49], [2.733, 8.424, 24.073], [3.088, 3.41, 18.567], [1.032, 5.995, 20.808], [7.854, 0.768, 20.726], [6.809, 8.838, 14.724], [7.98, 4.322, 24.496], [6.15, 5.93, 18.845], [9.734, 9.899, 22.687], [2.865, 5.975, 18.866], [9.577, 8.522, 18.722], [6.231, 4.646, 22.681], [2.77, 2.099, 20.273], [7.975, 8.548, 20.576], [4.483, 7.127, 24.44], [2.731, 7.176, 22.486], [9.743, 7.178, 22.487], [8.186, 3.236, 17.04], [7.981, 5.761, 22.969], [1.104, 0.816, 20.748], [2.729, 4.648, 22.685], [7.982, 0.51, 22.974], [4.484, 9.569, 24.498], [7.981, 9.571, 24.499], [0.984, 9.574, 24.503], [7.852, 4.743, 18.39], [8.61, 2.112, 12.402], [4.62, 3.921, 15.68], [9.75, 1.64, 14.814], [2.144, 4.69, 14.729], [0.934, 9.53, 16.734], [2.726, 8.588, 18.41], [9.68, 2.241, 20.328], [8.322, 8.219, 13.223], [0.857, 10.047, 18.982], [8.286, 9.805, 16.918], [5.844, 3.428, 18.475], [0.371, 5.365, 15.545], [0.518, 4.11, 17.167], [5.345, 6.998, 16.274], [4.544, 2.216, 17.094], [2.665, 10.473, 15.276], [6.62, 3.539, 13.769], [8.265, 6.399, 17.123]]}, "structure_after_r2SCAN": {"cell_angstrom": [10.5, 10.5, 30.0], "elements": "Si Si Si O O Si O Si O O O O O Si O Si O Si O O O Si O O Si O O O O O Si Si Si O Si Si O Si O O O O Si O Si O O O O O Si Si O O O Si Si O O O Si O O Si O O O O O O O O O O Hf O Hf Hf Hf O O Hf O O O O O O Hf Hf O Hf Hf O O Hf Hf O O Hf Hf Hf O O O Hf O Hf O Hf Hf O O O O O Hf O O Hf O O O O O O O O O O Hf O O O O O Hf O O Hf O O O Hf O O O O O O Sm Sm Sm O O Sm O Rb Sm Sm Rb O", "tags": "011111111000010101011101111100100011001111100111110000000001000010010111211122221121122112212122121221212111221211121122111121211211222121222221111111111111111111", "positions_angstrom": [[6.223, 4.49, 6.865], [5.952, 4.308, 9.941], [8.424, 2.67, 10.818], [2.512, 2.126, 11.009], [9.831, 6.791, 14.357], [1.815, 5.961, 10.518], [0.984, 5.088, 9.451], [2.346, 7.529, 16.402], [1.275, 6.309, 16.663], [4.187, 0.811, 6.214], [7.568, 8.087, 6.316], [6.368, 3.982, 8.393], [7.666, 4.291, 6.117], [5.535, 9.953, 11.618], [9.73, 7.758, 7.797], [3.421, 3.279, 14.617], [4.166, 2.169, 8.409], [9.746, 1.089, 13.006], [9.373, 4.705, 8.052], [7.062, 10.286, 11.135], [3.283, 1.79, 15.3], [1.983, 0.737, 11.747], [4.89, 8.663, 6.67], [3.345, 7.657, 15.184], [6.338, 9.96, 14.611], [5.666, 5.86, 10.22], [7.695, 7.254, 11.08], [0.399, 1.07, 11.873], [3.679, 10.112, 8.508], [10.27, 10.38, 7.525], [7.482, 0.146, 9.598], [9.988, 9.17, 8.539], [6.169, 7.696, 7.125], [6.127, 0.39, 8.69], [6.309, 7.361, 10.301], [3.378, 3.425, 11.518], [9.416, 6.224, 5.768], [9.2, 7.764, 6.263], [9.75, 3.495, 10.453], [2.57, 4.861, 11.437], [2.609, 0.494, 13.152], [0.895, 7.213, 11.23], [1.782, 8.381, 10.367], [8.571, 9.499, 9.216], [10.389, 3.931, 9.064], [5.3, 8.414, 11.132], [8.248, 1.569, 9.663], [7.18, 3.709, 10.858], [2.778, 7.158, 9.856], [5.189, -0.563, 15.818], [9.216, 4.729, 6.421], [3.746, 9.859, 6.888], [6.428, 7.874, 8.749], [5.076, 3.48, 6.26], [2.205, 9.547, 6.348], [0.645, 10.102, 6.192], [0.906, 2.618, 6.522], [0.977, 9.071, 9.159], [0.717, 1.18, 5.72], [4.663, 3.542, 10.53], [3.995, 2.358, 6.788], [5.842, 6.102, 6.827], [2.51, 2.918, 6.396], [4.596, 0.791, 9.171], [4.627, 0.549, 10.784], [0.59, 2.769, 8.142], [10.373, 3.712, 5.846], [2.246, 9.726, 11.101], [10.183, 8.895, 5.497], [9.33, 10.096, 13.307], [5.409, 10.264, 13.215], [3.936, 3.187, 13.019], [10.25, 4.28, 22.108], [8.374, 5.704, 20.191], [10.21, 6.798, 19.82], [10.245, 4.999, 18.718], [1.501, 0.145, 22.401], [6.75, 8.054, 23.498], [3.246, 2.807, 23.5], [6.75, 9.528, 22.108], [7.148, 0.866, 15.035], [8.418, 9.533, 18.557], [6.75, 1.555, 21.915], [6.683, 0.47, 18.139], [4.863, 8.192, 19.873], [4.998, 1.51, 23.873], [1.5, 1.516, 23.873], [8.326, 3.076, 19.65], [6.78, 1.788, 19.785], [10.25, 2.809, 23.5], [3.251, 9.53, 22.114], [9.845, 7.616, 16.185], [6.747, 2.806, 23.5], [3.505, 0.37, 18.023], [1.5, 6.764, 23.874], [10.253, 8.058, 23.502], [5.07, 9.597, 18.481], [3.25, 1.558, 21.914], [6.744, 8.396, 18.181], [5.0, 0.144, 22.4], [4.998, 5.392, 22.393], [8.936, 1.09, 16.059], [6.753, 6.804, 21.911], [5.04, 2.907, 20.24], [8.496, 1.511, 23.871], [4.994, 4.371, 18.833], [5.008, 5.712, 20.347], [3.159, 7.024, 19.809], [8.501, 6.761, 23.867], [1.499, 5.397, 22.397], [6.756, 7.046, 19.822], [1.496, 3.958, 23.926], [9.898, 0.578, 17.9], [5.035, 0.331, 20.16], [1.789, 3.085, 19.895], [4.998, 3.952, 23.921], [1.739, 4.416, 18.397], [1.473, 8.121, 19.94], [10.256, 1.56, 21.916], [3.251, 8.056, 23.5], [3.614, 3.023, 18.096], [1.572, 5.676, 20.242], [8.391, 0.406, 20.179], [7.096, 8.594, 14.238], [8.498, 3.953, 23.922], [6.565, 5.66, 18.294], [10.252, 9.53, 22.113], [3.423, 5.617, 18.308], [10.047, 8.134, 18.225], [6.749, 4.277, 22.108], [3.311, 1.722, 19.761], [8.466, 8.191, 20.079], [5.001, 6.759, 23.866], [3.249, 6.807, 21.913], [10.261, 6.81, 21.914], [8.65, 3.01, 16.592], [8.499, 5.392, 22.395], [1.623, 0.498, 20.177], [3.247, 4.28, 22.111], [8.5, 0.142, 22.4], [5.002, 9.2, 23.925], [8.498, 9.202, 23.926], [1.502, 9.206, 23.93], [8.256, 4.501, 18.117], [8.584, 2.062, 12.31], [4.734, 3.818, 15.447], [10.028, 1.8, 14.483], [2.124, 4.165, 14.584], [1.24, 8.807, 16.117], [3.128, 8.132, 17.778], [10.285, 2.05, 19.692], [8.795, 8.036, 12.821], [1.378, 9.67, 18.388], [8.809, 9.41, 16.345], [6.413, 3.141, 18.039], [0.12, 4.366, 15.475], [0.879, 3.238, 17.129], [5.764, 6.582, 15.715], [5.108, 1.868, 16.613], [3.028, 10.024, 14.963], [6.759, 3.678, 13.686], [8.844, 5.935, 16.708]]}, "notes_on_the_results": {"known_limit": "Where our DFT code holds a lanthanide's 4f shell in the core, it uses pslibrary's PAW files with an added f projector. That projector was set by agreement with VASP, so a repeat in VASP isn't wholly independent. "}, "run_times": ["melt and quench of 2 cells with the learned potential PET-MAD, 64 runs (162 atoms): 2,104 to 6,999 s each on 4 vCPUs (AMD EPYC, Intel Xeon).", "r²SCAN relaxation in our DFT code, 127 runs (162 atoms): 196 to 1,359 s each on 16 vCPUs (AMD EPYC, Intel Xeon).", "HSE06 single point in our DFT code, 4 runs (162 atoms): 490 to 1,117 s each on 16 vCPUs (AMD EPYC, Intel Xeon)."]}